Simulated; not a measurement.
{"series": "Al(CH3)2Cl* → Al(CH3)Cl* + CH3*, on the clean faces of conductors", "what_changes": "the face", "about": "These values are gathered from the members' own records, and the series may have further members that aren't given here. A pair of members is compared in the methods that have both. The methods disagree on it if two put it in opposite orders, each by more than any stated margin, and it's otherwise too close to tell if one is within that margin. Signs are counted likewise. A percentage is null where the mean size is within the margin. Agreement between methods doesn't show that they're right.", "quantities": [{"quantity": "the reaction's energy, in eV", "methods_and_checks": ["Plane-wave PAW DFT. rev-vdW-DF2 made the structures and vibrations, from starts that learned potentials proposed, and r²SCAN+rVV10, optB88-vdW and RPBE are single points on those structures. optB88-vdW is close kin to rev-vdW-DF2, so their agreement shows little, and RPBE has no dispersion, so it binds large fragments too weakly. A star marks what is adsorbed. Each fragment is alone in its cell on a clean face, where a film that grows is crowded and rough. Energies are electronic, with no zero-point energy unless they say so. Against 9 binding energies of H, O and small molecules on Ru, Rh and Ir, derived from measurements, the mean absolute error was 0.33 eV (29% of the mean size) in rev-vdW-DF2, 0.49 (43%) in r²SCAN+rVV10, 0.33 (29%) in optB88-vdW and 0.29 (25%) in RPBE. In rev-vdW-DF2, all of them were too strong. RPBE's error is mostly that of NH₃ and two alkanes, which it binds too weakly or not at all. In rev-vdW-DF2, 7 differences between them of over 0.2 eV (0.61 on average) were 25% off, and 100% had the right sign. So rev-vdW-DF2 missed our pass mark (0.2 eV and 25%, with differences under 50% off and 85% right in sign). Trends between faces are barely tested. No measured case had a halogen, a precursor or a large ligand, or was on Mo or a compound. In all 26 whole reactions that were checked against tabulated enthalpies (of metal halides, carbonyls and RuO₄), all four methods put the way from the gaseous precursor to the film too far uphill, by a mean 1.6 to 1.9 eV a molecule (47% to 57% of the mean size). Their spread doesn't show this error, and how it's shared among the steps is unknown."], "members": [{"member": "Al₃Sc(111)", "note": "Al(CH3)2Cl* is taken as it lands from the gas, with no full bond from its Al to the slab. A form with one may be much lower, and may be the one in which it lands on another face.", "rev-vdW-DF2": -0.13, "r²SCAN+rVV10": -0.2, "optB88-vdW": -0.08, "RPBE": -0.05}, {"member": "Al₃Ta(110)", "rev-vdW-DF2": 0.25, "r²SCAN+rVV10": 0.37, "RPBE": 0.09}, {"member": "Al₃Ti(110)", "rev-vdW-DF2": -0.24, "r²SCAN+rVV10": -0.27, "optB88-vdW": -0.25, "RPBE": -0.39}, {"member": "CoAl(110)", "rev-vdW-DF2": -0.6, "r²SCAN+rVV10": -0.85, "optB88-vdW": -0.47, "RPBE": -0.5}, {"member": "Cu(111)", "r²SCAN+rVV10": 0.19, "optB88-vdW": 0.39, "RPBE": 0.35}, {"member": "D0₂₃-ZrAl₃(110)", "rev-vdW-DF2": -0.04, "r²SCAN+rVV10": 0.04, "optB88-vdW": -0.05, "RPBE": -0.2}, {"member": "IrAl(110)", "rev-vdW-DF2": -0.21, "r²SCAN+rVV10": -0.16, "RPBE": -0.32}, {"member": "Mo(110)", "note": "Al(CH3)Cl* has a pose 0.72 eV lower in rev-vdW-DF2 that counts as broken, though its Al–Cl distance is only 3.02 Å, so its energy depends on where a bond is taken to end.", "rev-vdW-DF2": -0.19, "r²SCAN+rVV10": -0.2, "optB88-vdW": -0.12, "RPBE": -0.26}, {"member": "Mo(111)", "rev-vdW-DF2": 0.07, "r²SCAN+rVV10": 0.07, "optB88-vdW": 0.09, "RPBE": 0.1}, {"member": "Mo(321)", "r²SCAN+rVV10": -0.63, "optB88-vdW": -0.5, "RPBE": -0.68}, {"member": "Ni(111)", "note": "Al(CH3)2Cl* has a pose 0.14 eV lower in rev-vdW-DF2 that counts as broken, though its Al–C distance is only 2.81 Å, so its energy depends on where a bond is taken to end.", "rev-vdW-DF2": -0.46, "r²SCAN+rVV10": -0.39, "optB88-vdW": -0.44, "RPBE": -0.5}, {"member": "NiAl(100)", "rev-vdW-DF2": -0.46, "r²SCAN+rVV10": -0.4, "optB88-vdW": -0.49, "RPBE": -0.6}, {"member": "NiAl(110)", "rev-vdW-DF2": 0.03, "r²SCAN+rVV10": -0.17, "optB88-vdW": 0.18, "RPBE": 0.16}, {"member": "Ni₂Al₃(10-11)", "rev-vdW-DF2": -0.25, "r²SCAN+rVV10": -0.2, "optB88-vdW": -0.27, "RPBE": -0.36}, {"member": "Rh(100)", "rev-vdW-DF2": -0.38, "r²SCAN+rVV10": -0.35, "optB88-vdW": -0.37, "RPBE": -0.44}, {"member": "Rh(111)", "rev-vdW-DF2": -0.32, "r²SCAN+rVV10": -0.25, "optB88-vdW": -0.26, "RPBE": -0.25}, {"member": "Rh(211)", "rev-vdW-DF2": -0.72, "r²SCAN+rVV10": -0.83, "optB88-vdW": -0.57, "RPBE": -0.39}, {"member": "RhAl(110)", "rev-vdW-DF2": -0.15, "r²SCAN+rVV10": -0.18, "optB88-vdW": -0.11, "RPBE": -0.16}, {"member": "Ru(0001)", "rev-vdW-DF2": -0.65, "r²SCAN+rVV10": -0.53, "optB88-vdW": -0.58, "RPBE": -0.74}, {"member": "RuAl(100)", "rev-vdW-DF2": 0.43, "r²SCAN+rVV10": 0.64, "optB88-vdW": 0.36}, {"member": "RuAl(110)", "r²SCAN+rVV10": -0.26, "optB88-vdW": -0.12, "RPBE": -0.16}, {"member": "W(110)", "note": "Al(CH3)Cl* is 0.48 eV higher in rev-vdW-DF2 in the lowest pose found with no bond past the usual limit.", "rev-vdW-DF2": -0.75, "r²SCAN+rVV10": -0.91, "optB88-vdW": -0.57, "RPBE": -0.58}, {"member": "γ-TiAl(110)", "rev-vdW-DF2": 0.01, "r²SCAN+rVV10": 0.09, "optB88-vdW": -0.01, "RPBE": -0.13}, {"member": "η₂-CuAl(001)", "rev-vdW-DF2": -0.12, "r²SCAN+rVV10": 0.09, "optB88-vdW": -0.2, "RPBE": -0.18}, {"member": "θ-CuAl₂(001)", "rev-vdW-DF2": -0.08, "r²SCAN+rVV10": 0.03, "optB88-vdW": -0.15, "RPBE": -0.21}, {"member": "θ-CuAl₂(101)", "rev-vdW-DF2": 0.03, "r²SCAN+rVV10": -0.02, "optB88-vdW": 0.07, "RPBE": 0.03}]}, {"quantity": "the barrier, as the rise from the reactants to the highest of them, the top and the products, in eV", "methods_and_checks": ["Plane-wave PAW DFT. rev-vdW-DF2 made the structures and vibrations, from starts that learned potentials proposed, and r²SCAN+rVV10, optB88-vdW and RPBE are single points on those structures. optB88-vdW is close kin to rev-vdW-DF2, so their agreement shows little, and RPBE has no dispersion, so it binds large fragments too weakly. A star marks what is adsorbed. Each fragment is alone in its cell on a clean face, where a film that grows is crowded and rough. Energies are electronic, with no zero-point energy unless they say so. Against 15 barriers of small molecules on Ru, Rh, Ir and NiAl, derived from measurements (three are those of functionals that match molecular beams, one of them RPBE), the mean absolute error was 0.41 eV (46% of the mean size) in rev-vdW-DF2, 0.50 (55%) in r²SCAN+rVV10, 0.35 (39%) in optB88-vdW and 0.16 (18%) in RPBE. On average rev-vdW-DF2 put the 7 from the gas 0.56 eV (77%) too low, the 5 splittings on the surface 0.29 eV (31%) too low and the 3 recombinations 0.28 eV (22%) too high. In rev-vdW-DF2, 29 differences between them of over 0.2 eV (0.87 on average) were 58% off, and 86% had the right sign. So rev-vdW-DF2 missed our pass mark (0.2 eV and 25%, with differences under 50% off and 85% right in sign). RPBE met it. Trends between faces are barely tested. No measured case had a halogen, a precursor or a large ligand, or was on Mo or a silicide. In all 26 whole reactions that were checked against tabulated enthalpies (of metal halides, carbonyls and RuO₄), all four methods put the way from the gaseous precursor to the film too far uphill, by a mean 1.6 to 1.9 eV a molecule (47% to 57% of the mean size). Their spread doesn't show this error, and how it's shared among the steps is unknown."]}]}